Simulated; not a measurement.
{"formula": "MnNi3", "space_group": "Pm-3m", "property": "dilute substitutional solute", "of": {"solute": "Sn"}, "method": {"name": "r²SCAN supercell, relaxed in a fixed cell and corrected for its strain", "program": "dft", "known_error": "In pure non-magnetic metals, plain r²SCAN missed 22 measured heats of solution by 0.13 eV on average and up to 0.5, 32 changes of volume by 0.6 Å³ and up to 3.8, with transition metals' the worst, and 18 bindings with a vacancy by 0.07 eV and up to 0.2, and all three heats at saturation were 0.3 to 0.7 eV too high; no compound was checked; no magnet was checked in this functional."}, "notes": ["One atom of Sn took the place of one of Mn or Ni in a ferromagnetic supercell of 64 atoms that repeats every 10.0 Å, and the atoms were relaxed in the fixed cell. Each of two unlike sites was calculated.", "The remaining notes are on the crystal's structure and ground state.", "r²SCAN can give a metal moments that are too large, or that the real one lacks, and can choose the wrong order."], "structure": {"cell": {"a": 3.549}, "sites": [["Mn", "1a", 0, 0, 0], ["Ni", "3c", 0, 0.5, 0.5]], "relaxed_in": "r²SCAN", "starting_structure": "a measured one from the Crystallography Open Database"}, "values": {"replaces": "Mn", "heat_of_solution_from_its_element_eV": -0.33, "chemical_potential_of_the_replaced_atom_for_that_heat_from_its_element_eV": -0.81, "heat_of_solution_at_saturation_eV": 0.21, "change_of_volume_Å3_per_solute_atom": 5.8}, "ground_state": {"method": "r²SCAN", "program": "dft", "energy_above_hull_meV_per_atom": 0, "magnetic_order": "ferromagnetic"}, "notes_on_the_results": {"notes": ["Its heat of solution on Mn is −0.33 eV, counted from grey Sn (space group Fd-3m), so dissolving it gives off heat. That is for the growth of the host that favours the solute most, with a chemical potential, counted from the element at 0 K, of −0.81 eV for Mn, in equilibrium with elemental Ni. The heat would be 0.24 eV on Ni, in the growth that favours each. So those differences needn't be site preferences. The Sn prefers the site of Mn to that of Ni by 0.68 eV where the host is grown poorest in Mn, and the site of Mn to that of Ni by 0.22 eV where it is poorest in Ni. At saturation the heat on Mn is 0.21 eV, with chemical potentials, counted from the elements at 0 K, of −0.54 eV for Sn and −0.81 eV for Mn, in equilibrium with elemental Ni and solid Ni₃Sn₂ from the Materials Project. The higher the heat at saturation, the less dissolves. r²SCAN puts grey tin about 0.1 eV too low beside the metal, which raises a heat that is counted from it.", "With the Sn on Mn, relaxing moves the nearest atoms: 12 Ni by 0.05 Å outwards. The Sn stays on the site, and as nearest neighbours has 12 Ni at 2.56 Å. By the cell's stress and the host's bulk modulus, each atom of Sn would swell the crystal by 5.8 Å³, or 52% of a mean atom's volume. For the fixed cell's strain, 0.02 eV has been taken off its energy there. The Sn has next to no moment. It changes the crystal's net moment by −5.08 μB.", "On Ni the Sn would change the volume by +9.7 Å³, and has 8 Ni at 2.57 Å and 4 Mn at 2.63 Å.", "No site between the atoms was calculated. Each cell was relaxed again after the Sn had been pushed 0.3 Å off its place, so that no symmetry could hold it. That gained no more than 0.02 eV. A lower form may still have been missed. Zero-point motion and the entropy of vibrations are left out."]}, "run_times": {"this_property": ["Choice of a supercell: 3 s on 16 vCPUs (AMD EPYC).", "r²SCAN single point (4 atoms, 3,456 k-points, spin-polarised): 11 s on 4 vCPUs (AMD EPYC).", "r²SCAN single point, 2 runs (4 atoms, 3,456 k-points, spin-polarised): 12 to 13 s each on 4 vCPUs (AMD EPYC).", "r²SCAN single point, 2 runs (64 atoms, 6×6×6 k-mesh, spin-polarised): 2.2 to 3.8 min each on 16 vCPUs (AMD EPYC).", "r²SCAN relaxation in a fixed cell, 6 runs (64 atoms, 3×3×3 k-mesh, spin-polarised): from 40 s to 4.1 min (both of those: 4 steps) on 16 vCPUs (AMD EPYC), summing to 12 min.", "Together these used 4.7 vCPU-hours.", "Its runs, timed or not, include those on the perfect crystal, but not any shared ones behind its elements' energies and its competing phases."]}}